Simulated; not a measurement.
{"formula": "Cs2MnTe2", "space_group": "Ibam", "property": "electric field gradients and quadrupole couplings", "method": {"name": "r²SCAN+rVV10", "program": "dft", "known_error": "In our tests on 74 crystals, none a known magnet or with a U, 83 quadrupole couplings lay typically 10% from the measured ones, but small ones can be far off, and in four salts with nearly degenerate d orbitals Fe's Mössbauer splittings were mostly 1.6 to 3 times too large."}, "notes": ["The gradients are for atoms at rest. Vzz is the tensor's principal value of largest size. A coupling is the size of eQVzz/h, for the isotope's tabulated quadrupole moment Q (Stone, IAEA, INDC(NDS)-0833, 2021).", "Spin–orbit coupling is left out, which can move the gradients at and beside Te. In our tests it moved some heavy elements' by next to nothing, and Bi's in Bi₂Se₃ by over half.", "The gradients are those of the magnetic state, whose order, uneven filling of the orbitals or slight distortion can give a site a gradient or an asymmetry that the structure's symmetry forbids. Where it makes a site's atoms differ, the largest is given. An NQR line leaves out the hyperfine field of that order, which would split it.", "The remaining notes are on the crystal's structure and ground state.", "Without a U, the gap in r²SCAN+rVV10 of a compound with moments on an open d shell can be several times too narrow.", "With spin–orbit coupling a gap in r²SCAN+rVV10 is usually too narrow, so it needn't be nearer the real one than the gap without.", "r²SCAN+rVV10 can choose the wrong magnetic order, or give one to a crystal that really has none."], "values": {"sites": {"Cs": {"Vzz_1e21_V_per_m2": -3.14, "asymmetry": 0.34, "isotope": "133Cs", "quadrupole_coupling_size_MHz": 0.261, "highest_NQR_line_MHz": 0.055}, "Mn": {"Vzz_1e21_V_per_m2": -1.13, "asymmetry": 0.68, "Vzz_axis": "along c", "isotope": "55Mn", "quadrupole_coupling_size_MHz": 9.01, "highest_NQR_line_MHz": 2.51}, "Te": {"Vzz_1e21_V_per_m2": -9.61, "asymmetry": 0.12}}}, "structure": {"cell": {"a": 7.918, "b": 15.237, "c": 7.089}, "sites": [["Cs", "8j", 0.1684, 0.3541, 0], ["Mn", "4a", 0, 0, 0.25], ["Te", "8j", 0.1826, 0.1002, 0]], "relaxed_in": "r²SCAN+rVV10", "starting_structure": "a measured one from the Crystallography Open Database"}, "ground_state": {"method": "r²SCAN+rVV10", "program": "dft", "energy_above_hull_meV_per_atom": 0, "magnetic_order": "antiferromagnetic"}, "notes_on_the_results": {"notes": ["By Löwdin's projections, Mn's d orbitals hold 5.40 electrons, and dxy + dx²−y² − (dxz + dyz)/2 − dz² is −0.02, with z along the axis of Vzz. These counts move charge from anions to cations, so they compare only between sites with like neighbours, and to about 0.03 electron. A positive imbalance makes Vzz more positive, but uneven p orbitals, which aren't counted, often outweigh it."]}, "run_times": {"this_property": ["r²SCAN+rVV10 single point with electric field gradients (10 atoms, 96 k-points, spin-polarised): 33 s on 16 vCPUs (AMD EPYC).", "r²SCAN+rVV10 single point (10 atoms, 96 k-points, spin-polarised): 41 s on 16 vCPUs (AMD EPYC).", "Together these used 20 vCPU-minutes."]}}